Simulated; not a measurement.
{"formula": "Bi2O3", "space_group": "Pbcn", "property": "Seebeck coefficient against doping and temperature", "of": {"carriers": "holes"}, "method": {"name": "Boltzmann equation at a constant relaxation time, on r²SCAN's bands with spin–orbit coupling", "program": "The DFT code and BoltzTraP2 26.3.1", "known_error": "In our only tests with gaps over 1 eV in r²SCAN, on three oxides and TiCoSb, whose gaps reach 2.2 eV, it fell short of all 14 measured coefficients, typically by a third. Our checks add no k-points between the lines that a note describes, so a value can occasionally be off by several times what they show, above all where many bands cross near an edge, as in a supercell."}, "notes": ["Each mass is that of one parabolic band with as many holes and the same conductivity or Seebeck coefficient.", "The values without an axis are for grains of all orientations side by side.", "While one sign of carrier conducts, the coefficient depends on how the relaxation time changes with energy, and not on its length. The second set of values has scattering in proportion to the density of states, which in doped crystals missed measurements by more, nearly always falling short, and sometimes had the wrong sign.", "The highest power factor is sought among the dopings of 10¹⁷ to 10²¹ per cm³ that give the coefficient the carriers' own sign, and leave the Fermi level within 0.5 eV of the gap.", "Doping only moves the Fermi level in the static crystal's bands, which is crude at 10²¹ per cm³. Phonon drag and polarons are left out, and whether the crystal can be so doped or so heated isn't calculated.", "The remaining notes are on the crystal's structure and ground state.", "With spin–orbit coupling a gap in r²SCAN is usually too narrow, so it needn't be nearer the real one than the gap without."], "values": {"net_doping_per_cm3": [1e+18, 1e+19, 1e+20, 1e+21], "seebeck_coefficient_microvolt_per_K": {"300 K": [641, 443, 250, 84], "600 K": [723, 525, 328, 141], "900 K": [767, 568, 371, 178]}, "seebeck_coefficient_with_scattering_by_density_of_states_microvolt_per_K": {"300 K": [589, 391, 202, 50], "600 K": [674, 476, 279, 96], "900 K": [720, 521, 324, 132]}, "seebeck_coefficient_by_axis_microvolt_per_K": {"a": {"300 K": [634, 436, 244, null], "600 K": [714, 516, 319, null], "900 K": [762, 563, null, null]}, "b": {"300 K": [667, 469, 274, 104], "600 K": [742, 544, 346, 151], "900 K": [774, 575, 377, 178]}, "c": {"300 K": [644, 446, 253, 93], "600 K": [731, 533, 336, 150], "900 K": [773, 575, 377, 182]}}, "conductivity_over_relaxation_time_1e18_per_ohm_m_s": {"300 K": [0.016, 0.16, 1.6, 14], "600 K": [0.014, 0.14, 1.3, 12], "900 K": [0.011, 0.11, 1.1, 9.7]}, "conductivity_over_relaxation_time_by_axis_1e18_per_ohm_m_s": {"a": {"300 K": [0.03, 0.3, 3.0, null], "600 K": [0.024, 0.24, 2.3, null], "900 K": [0.018, 0.18, null, null]}, "b": {"300 K": [0.0065, 0.065, 0.66, 7.1], "600 K": [0.0065, 0.065, 0.65, 6.3], "900 K": [0.0056, 0.056, 0.56, 5.2]}, "c": {"300 K": [0.012, 0.12, 1.2, 11], "600 K": [0.011, 0.11, 1.1, 9.8], "900 K": [0.009, 0.09, 0.89, 8.2]}}, "fermi_level_below_the_valence_band_top_eV": {"300 K": [-0.13, -0.07, 0.0, 0.1], "600 K": [-0.32, -0.2, -0.08, 0.07], "900 K": [-0.53, -0.35, -0.17, 0.03]}, "conductivity_mass_in_electron_masses": {"300 K": [1.7, 1.7, 1.8, 2.0], "600 K": [2.1, 2.1, 2.1, 2.4], "900 K": [2.6, 2.6, 2.6, 2.9]}, "seebeck_mass_in_electron_masses": {"300 K": [3.1, 3.1, 3.2, 3.0], "600 K": [3.0, 3.0, 2.9, 2.8], "900 K": [2.8, 2.8, 2.8, 2.6]}, "highest_power_factor_over_relaxation_time_1e10_W_per_m_K2_s": {"300 K": 13, "600 K": 24, "900 K": 31}, "doping_at_that_power_factor_per_cm3": {"300 K": 4e+20, "600 K": 7e+20, "900 K": 1e+21}, "seebeck_coefficient_at_that_power_factor_microvolt_per_K": {"300 K": 153, "600 K": 173, "900 K": 181}, "gap_of_these_bands_eV": 2.29}, "structure": {"cell": {"a": 12.097, "b": 5.287, "c": 5.511}, "sites": [["Bi", "8d", 0.1248, 0.2052, 0.0533], ["O", "4c", 0, 0.9538, 0.25], ["O", "8d", 0.2006, 0.1166, 0.4098]], "relaxed_in": "r²SCAN", "starting_structure": "a calculated one from the Alexandria database"}, "ground_state": {"method": "r²SCAN", "program": "dft", "energy_above_hull_meV_per_atom": 6, "magnetic_order": "none"}, "notes_on_the_results": {"notes": ["The bands have a gap of 2.29 eV, against a gap of 2.39 eV without spin–orbit coupling.", "The sums count the calculated bands' states within 1.2 eV of the band edges, with BoltzTraP2's limit on the Fermi function's argument (fd._FD_XMAX) set to 60. For the second set, our script finds the mean squared velocity at each energy in bins of 0.005 meV, on up to eight randomly shifted k-meshes.", "BoltzTraP2 interpolated the bands from 343 k-points that symmetry leaves distinct, and misses further points near the edges by about 2 meV. The crystal's lattice planes lie up to 12.1 Å apart, so each k-point near a band edge was put on a line of 12 across the zone, at right angles to those planes. As a check, the sums were repeated with lines of half as many, and with a Fourier series that is smoother from one line to the next, each time with other random shifts. That changes the given tables of Seebeck coefficients and conductivities by 5% or less, with a coefficient's size taken as at least 86 μV/K and at most 500. Any that it changes by over 5%, or doesn't give, is null, as is an axis's coefficient wherever its conductivity is. So is any mass or power factor that rests on one, or itself changes by over 10%, or whose best doping isn't settled.", "The remaining notes are on the crystal's structure and ground state.", "The crystal lies 6 meV per atom above another structure of this formula, a measured one (COD 1526458) in space group P2_1/c.", "Without spin–orbit coupling, a wide gap in r²SCAN of an oxide of Bi is typically within about 10% of the measured edge of absorption."]}, "run_times": {"this_property": ["r²SCAN+SOC single point with band energies, 3 runs (20 atoms, 24 k-points): from 25 s (bands at 56 k-points) to 84 s (bands at 81 k-points) on 16 vCPUs, summing to 2.6 min.", "r²SCAN+SOC single point with band energies, 2 runs (20 atoms, 24 k-points, bands at 106 k-points): 2.9 to 5.5 min each on 16 vCPUs (Intel Xeon).", "BoltzTraP2, band interpolation and Boltzmann transport, 3 runs (20 atoms, 13 bands): from 23 s to 37 s (both of those: 343 irreducible k-points) on 4 vCPUs (AMD EPYC), summing to 88 s.", "Together these used 3.0 vCPU-hours."]}}